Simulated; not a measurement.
{"formula": "Mg6Pd", "space_group": "Cmcm", "property": "electric field gradients and quadrupole couplings", "method": {"name": "r²SCAN", "program": "dft", "known_error": "In our tests on 74 crystals, 83 quadrupole couplings of various elements lay typically 10% from the measured ones, and within 25% four times in five, though small ones can be far off."}, "notes": ["The gradients are for atoms at rest. Vzz is the tensor's principal value of largest size. A coupling is the size of eQVzz/h, for the isotope's tabulated quadrupole moment Q (Stone, IAEA, INDC(NDS)-0833, 2021). A site's number counts its element's sites in the structure's order."], "caution": "Some of these results are doubtful; see the notes after them.", "structure": {"cell": {"a": 8.455, "b": 7.361, "c": 9.305}, "sites": [["Mg", "8e", 0.1752, 0, 0], ["Mg", "8f", 0, 0.3372, 0.0872], ["Mg", "8g", 0.1829, 0.7083, 0.25], ["Pd", "4c", 0, 0.0319, 0.25]], "relaxed_in": "r²SCAN", "starting_structure": "a calculated one from the Alexandria database"}, "values": {"sites": {"Mg1": {"Vzz_1e21_V_per_m2": 1.16, "asymmetry": 0.7, "Vzz_axis": "at 82° to its shortest bond (to Pd)", "isotope": "25Mg", "quadrupole_coupling_size_MHz": 5.58, "highest_NQR_line_MHz": 1.55}, "Mg2": {"Vzz_1e21_V_per_m2": -1.85, "asymmetry": 0.4, "Vzz_axis": "along its bonds to Mg and Pd", "isotope": "25Mg", "quadrupole_coupling_size_MHz": 8.89, "highest_NQR_line_MHz": 2.59}, "Mg3": {"Vzz_1e21_V_per_m2": -1.46, "asymmetry": 0.27, "Vzz_axis": "at 17° to its shortest bond (to Pd)", "isotope": "25Mg", "quadrupole_coupling_size_MHz": 7.0, "highest_NQR_line_MHz": 2.07}, "Pd": {"Vzz_1e21_V_per_m2": null}}}, "ground_state": {"method": "r²SCAN", "program": "dft", "energy_above_hull_meV_per_atom": 6, "magnetic_order": "none"}, "notes_on_the_results": {"notes": ["In 10²¹ V/m², Vzz comes out as −0.65 (asymmetry 0.86) at Pd. That isn't given as a value, since it changes much with the k-points.", "Where the asymmetry is near 1, Vzz's sign and axis say little."]}, "run_times": {"this_property": ["r²SCAN single point with electric field gradients, 2 runs (14 atoms): 9 s (294 k-points) and 14 s (648 k-points) on 16 vCPUs (AMD EPYC)."]}}